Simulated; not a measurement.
{"formula": "SrIr", "space_group": "P6_3/mmc", "property": "optical response and colour of a metal", "method": {"name": "r²SCAN+rVV10", "program": "dft", "known_error": "In our tests on 21 metals, its reflectance near 633 nm missed the measured one by 4 percentage points in the median, but by 19 to 28 in copper, TiN and AuAl₂, and in an earlier test by 38 in VN."}, "notes": ["The spectrum is that of independent particles, without local fields or spin–orbit coupling. The free electrons' damping isn't calculated, but taken as 0.1 eV. The transitions between bands are smeared by 0.1 eV, and their lifetimes, which would smooth peaks and dips, are left out.", "A reflectance is a flat surface's at normal incidence, and the colour is that of its mirror reflection in daylight. They and ε are means over polarisations. The film is free-standing and has that mean ε, and the sunlight is AM1.5G. The sphere is far smaller than the wavelength, and a value for a range is a mean over photon energy. The dip is the lowest clear local minimum from 390 to 750 nm, and its place is only rough.", "These are the figures of the magnetic order that is given, and can change much with that order. The plasma energy and colour can be far off if the moments are false. Local fields would change ε most for light polarised perpendicular to its layers.", "The lowest plasmon is taken as the first energy at which ε₁ rises through zero with an ε₂ under 2, or under 5 if that zero is sharp. The strongest peak of energy loss can lie far higher.", "The remaining notes are on the crystal's structure and ground state.", "The magnetic orders were compared without spin–orbit coupling, which is strong on Ir, and can change which is lowest.", "r²SCAN+rVV10 can give a metal moments that are too large, or that the real one lacks, and can choose the wrong order."], "caution": "The crystal's structure or ground state is in some doubt; see the notes after the results.", "structure": {"cell": {"a": 4.31, "c": 16.382}, "sites": [["Sr", "4f", "1/3", "2/3", 0.6264], ["Ir", "2b", 0, 0, 0.25], ["Ir", "2c", "1/3", "2/3", 0.25]], "relaxed_in": "r²SCAN+rVV10", "starting_structure": "a calculated one from the Alexandria database"}, "values": {"unscreened_plasma_energy_of_free_electrons_eV": 3.18, "least_unscreened_plasma_energy_over_polarisations_eV": 0.96, "polarisation_of_plasmon_and_onset": "across c", "lowest_plasmon_eV": 6.12, "interband_onset_eV": null, "reflectance_percent": {"450 nm": 36, "550 nm": 35, "633 nm": 41, "650 nm": 40}, "permittivity_at_633_nm": {"ε1": 4.8, "ε2": 15}, "dip_in_reflectance": {"wavelength_nm": 390, "reflectance_percent": 33}, "interband_ε2": {"0.5 eV": 16, "0.75 eV": 20, "1 eV": 17, "1.25 eV": 12, "1.5 eV": 9.1, "2 eV": 15, "3 eV": 8.2, "5 eV": 4.8}, "colour_CIELAB": {"L*": 67, "a*": 4, "b*": 1, "C*": 5}, "sunlight_absorbed_by_an_opaque_piece_percent": 56, "daylight_through_a_10_nm_film_percent": 41, "width_of_hyperbolic_range_eV": 0.13, "absorption_of_a_small_sphere_in_water_um2_per_um3": {"400 to 700 nm": 18, "700 to 1350 nm": 11}, "mean_interband_ε2_from_800_to_2500_nm": 16}, "ground_state": {"method": "r²SCAN+rVV10", "program": "dft", "energy_above_hull_meV_per_atom": 42, "magnetic_order": "antiferromagnetic"}, "notes_on_the_results": {"notes": ["The free electrons' plasma energy is 3.18 eV (3.8 across c and 1.0 along c). The plasmon is given for light polarised across c, where the crystal conducts best. That polarisation's ε₁ first rises through zero at 1.29 eV, but with an ε₂ of 8.6 that is too damped to count as a plasmon. The lowest zero that is sharp, or has little loss, is the plasmon at 6.12 eV. By axis, the lowest plasmons are: 6.12 eV (a zero at 1.29 eV is too damped) across c and none under 8 eV (a zero at 0.22 eV is too damped) along c.", "Up to 8 eV, the mean ε₂ of the transitions between bands has local peaks of 25 at 0.7 eV, 15 at 2.0 eV and 4.5 at 6.5 eV. For light polarised across c, the ε₂ of the transitions between bands is already over 1 at 0.3 eV, the lowest energy that is looked at, so no onset is given. A clear window, in which it stays under 1 just above the plasmon, is looked for only where the plasmon lies under 5 eV.", "At 633 nm, by axis, ε is 6.9 + 20i across c and 0.38 + 3.1i along c. Depending on the polarisation, it reflects 50% across c and 22% along c, a contrast of 28 points.", "Between 0.5 and 5 eV, a small sphere of it in water absorbs with its most prominent peak at 1.64 eV, where its cross-section for each volume is 17 μm² per μm³ and ε is −2.3 + 5.2i for the polarisation that absorbs most. By 5 eV that cross-section has risen further, to 87. The sphere's plasmon needs ε₁ near −3.5 and a small ε₂.", "From 0.35 eV to 0.48 eV the crystal is hyperbolic: ε₁ is negative for one polarisation and positive for another, and in both larger in size than ε₂. The loss matters least at 0.40 eV, where ε is −57 + 31i across c and 18 + 16i along c. Its lower end is set by the positive ε₁, and just beyond it ε is 15 + 15i along c. Its upper end is set by the positive ε₁, and just beyond it ε is 18 + 18i along c.", "The remaining notes are on the crystal's structure and ground state.", "The crystal lies 42 meV per atom above another structure of this formula, one built by analogy with a form of CaIr, in space group P6_3/mmc too but with its atoms arranged differently."]}, "run_times": {"this_property": ["r²SCAN+rVV10 single point with independent-particle optics (8 atoms, 432 k-points, 168 bands, k·p interpolation between the k-points, spin-polarised): 93 s on 16 vCPUs (Intel Xeon)."]}}